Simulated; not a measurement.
{"formula": "TlCuHfSe3", "space_group": "Cmcm", "property": "elastic stiffness", "method": {"name": "r²SCAN, from the stresses under strains of about 1% with the atoms relaxed, at 0 K", "program": "dft", "known_error": "In our tests of r²SCAN on semiconductors and insulators without moments, the bulk modulus was typically 6% from the measured one (167 crystals), and the shear modulus 4%, mostly too high (57)."}, "notes": ["The constants are the independent ones, in Voigt's notation, with x along a and y in the plane of a and b.", "The first three moduli are a polycrystal's, as Hill's means of Reuss's and Voigt's bounds, and they give the sound speeds and the Debye temperature. The hydrostatic bulk modulus is a single crystal's, in the limit of zero pressure. The minimum conductivity is Cahill's estimate of what vibrations alone would carry in the same solid fully disordered, at high temperature, and isn't the crystal's.", "An elastically stable crystal can still have unstable vibrations.", "The values leave out spin–orbit coupling.", "The remaining notes are on the crystal's structure and ground state.", "r²SCAN puts Cu's and Ag's filled d levels too high, so such a compound's gap is typically 0.6 to 1.1 eV too narrow, and can close."], "structure": {"cell": {"a": 3.848, "b": 14.698, "c": 10.142}, "sites": [["Tl", "4c", 0, 0.2516, 0.25], ["Cu", "4c", 0, 0.5375, 0.25], ["Hf", "4a", 0, 0, 0], ["Se", "4c", 0, 0.9355, 0.25], ["Se", "8f", 0, 0.3758, 0.549]], "relaxed_in": "r²SCAN", "starting_structure": "a calculated one from the Materials Project"}, "values": {"bulk_modulus_GPa": 41.9, "shear_modulus_GPa": 24.0, "young_modulus_GPa": 60.4, "poisson_ratio": 0.26, "elastically_stable": true, "elastic_constants_GPa": {"C11": 105, "C12": 21.9, "C13": 17.4, "C22": 49.9, "C23": 21.7, "C33": 126, "C44": 11.0, "C55": 28.6, "C66": 22.2}, "density_g_per_cm3": 7.91, "hydrostatic_bulk_modulus_GPa": 39.0, "bulk_modulus_bounds_GPa": [39.0, 44.8], "shear_modulus_bounds_GPa": [20.9, 27.0], "universal_anisotropy_index": 1.6, "bulk_over_shear_modulus": 1.75, "young_moduli_along_x_y_z_GPa": [94.7, 42.7, 116], "linear_compressibilities_along_x_y_z_per_TPa": [5.52, 15.7, 4.47], "longitudinal_sound_speed_km_per_s": 3.05, "transverse_sound_speed_km_per_s": 1.74, "mean_sound_speed_km_per_s": 1.93, "debye_temperature_K": 200, "minimum_lattice_thermal_conductivity_W_per_m_K": 0.44}, "ground_state": {"method": "r²SCAN", "program": "dft", "energy_above_hull_meV_per_atom": 0, "magnetic_order": "none"}, "run_times": {"this_property": ["r²SCAN relaxation in a fixed cell for the elastic constants, 7 runs (12 atoms, 180 k-points): from 13 s (1 step) to 40 s (5 steps) on 16 vCPUs (AMD EPYC), summing to 3.5 min."]}}